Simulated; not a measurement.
{"formula": "CaInBi4", "space_group": "Cmcm", "property": "relaxed structure and formation energy", "method": {"name": "r²SCAN+rVV10", "program": "dft"}, "notes": ["The values with spin–orbit coupling rest on a further run, with no atom moved. All the others leave it out.", "The hull is built from a list of measured and predicted phases of these elements, in the same method. Most of those were relaxed by a learned potential and then loosely by DFT, which in a few left the potential's cell as it was.", "Without spin–orbit coupling, which lowers free atoms of Tl, Pb, Bi and Po, the cohesive energy is too high.", "The states at the Fermi level are averaged over about 0.1 eV.", "A label such as Bi1 counts that element's sites, in the structure's order.", "The formation energy is relative to fcc Ca, fcc In and rhombohedral Bi.", "Our list of phases has no other structure of this formula, so none was compared."], "caution": "Some of these results are doubtful; see the notes after them.", "structure": {"cell": {"a": 6.66, "b": 18.138, "c": 6.235}, "sites": [["Ca", "4c", 0, 0.1795, 0.25], ["In", "4c", 0, 0.675, 0.25], ["Bi", "8g", 0.2382, 0.5149, 0.25], ["Bi", "8g", 0.2685, 0.3374, 0.25]], "relaxed_in": "r²SCAN+rVV10", "before_relaxation": {"source": "a calculated one from the Alexandria database", "space_group": "Cmcm", "cell": {"a": 6.777, "b": 19.726, "c": 5.715}, "sites": [["Ca", "4c", 0, 0.1261, 0.25], ["In", "4c", 0, 0.6257, 0.25], ["Bi", "8g", 0.246, 0.461, 0.25], ["Bi", "8g", 0.2466, 0.2911, 0.25]]}}, "values": {"formation_energy_eV_per_atom": -0.225, "energy_above_hull_meV_per_atom": 122, "cohesive_energy_eV_per_atom": 2.73, "band_gap_eV": 0.0, "states_at_fermi_level_per_eV_per_atom": 0.56, "unenhanced_sommerfeld_coefficient_mJ_per_K2_per_mol_of_atoms": 1.33, "density_g_per_cm3": 8.74, "volume_Å3_per_atom": 31.38, "magnetic_order": "none", "formation_energy_with_spin_orbit_eV_per_atom": -0.23, "band_gap_with_spin_orbit_eV": 0.0, "states_at_fermi_level_with_spin_orbit_per_eV_per_atom": 0.55, "dimensions_of_bonding": 3, "is_polar": false, "nearest_neighbours_Å": {"Bi–Bi": 3.08, "In–Bi": 3.31, "Ca–In": 3.33}, "neighbours": {"Ca": "2 In at 3.33 Å and 8 Bi (2 at 3.38, 2 at 3.46 and 4 at 3.49 Å)", "In": "8 Bi (2 at 3.31, 2 at 3.32 and 4 at 3.60 Å) and 2 Ca at 3.33 Å", "Bi1": "5 Bi at 3.16 to 3.49 Å, 1 In at 3.31 Å and 1 Ca at 3.46 Å", "Bi2": "3 Bi (1 at 3.08, 1 at 3.23 and 1 at 3.58 Å), 3 In (1 at 3.32 and 2 at 3.60 Å) and 3 Ca (1 at 3.38 and 2 at 3.49 Å)"}, "lowest_mixture_of_other_formulas": [{"formula": "Ca5In2Bi6", "space_group": "Pbam", "share_of_atoms": 0.433, "formation_energy_eV_per_atom": -0.781, "structure_is_by_analogy": true}, {"formula": "Bi", "share_of_atoms": 0.367}, {"formula": "InBi", "space_group": "F-43m", "share_of_atoms": 0.2, "formation_energy_eV_per_atom": -0.04, "structure_is_from": "the Materials Project"}], "energy_above_that_mixture_meV_per_atom": 122}, "notes_on_the_results": {"notes": ["DFT reaches this structure both by itself and after a learned potential has taken the relaxation's first steps. No distortion of lower symmetry was looked for, except any that an order of spins or orbitals brings, so the crystal may be unstable against one.", "The crystal's relaxation moved far from the starting structure.", "The InBi in the mixture lies 13 meV per atom below a measured form, which is in space group P4/nmm (COD 9008957).", "No moments survive from a start with parallel spins."], "on_the_method": {"known_error": "On compounds with a large volume per atom in our tests, it missed measured formation enthalpies by 0.06 eV per atom and volumes by 1.7% on average. Its competing phases and elements may have used any of our builds. Put on one zero, their energies agreed within 0.13 meV per atom in nine of ten, but about one magnetic run in fifty ended in another state."}}, "run_times": {"relaxation_and_ground_state": ["The learned potential PET-MAD, first guess at the structure, which DFT may not use (12 atoms): 13 s on 4 vCPUs (Intel Xeon).", "r²SCAN+rVV10 single point, 3 runs (12 atoms): from 20 s (120 k-points, light settings) to 23 s (24 k-points, spin-polarised) on 4 vCPUs (Intel Xeon), summing to 64 s.", "r²SCAN+rVV10 single point, 2 runs (12 atoms): 19 s (240 k-points) and 20 s (120 k-points, spin-polarised, light settings) on 16 vCPUs (Intel Xeon).", "r²SCAN+rVV10 relaxation, 5 runs (12 atoms): from 13 s (36 k-points, 6 steps) to 43 s (96 k-points, 13 steps) on 16 vCPUs (Intel Xeon), summing to 2.5 min.", "r²SCAN+rVV10 single point with band energies (12 atoms, 144 k-points, bands at 126 k-points): 17 s on 16 vCPUs (Intel Xeon).", "r²SCAN+rVV10 single point with density of states (12 atoms, 75 k-points, 600-point k-mesh for the density of states): 5 s on 16 vCPUs (AMD EPYC).", "r²SCAN+rVV10+SOC single point with density of states (12 atoms, 75 k-points, 600-point k-mesh for the density of states): 25 s on 16 vCPUs (AMD EPYC).", "Together these used 68 vCPU-minutes."]}}